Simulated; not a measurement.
{"material": "amorphous SiO₂/largely crystalline HfO₂ with an oxide layer of 50% Hg and 50% Zr", "family": "dipole layers between amorphous silica and largely crystalline hafnia", "design": {"dopant": "Zr", "codopant": "Hg", "share": 50}, "added_cations_1e14_per_cm2": {"Hg": 3.63, "Zr": 3.63}, "method": "Learned potentials made this structure. NEP89 quenched the two films, and PET-MAD relaxed them, and then, with every mass set to 25 u, melted the middle of the stack at 5000 K, held it at 3200 K for 4.5 ps, cooled it to 1400 K in 9 ps and then to 100 K, and relaxed it. r²SCAN at 500 eV (PAW, Γ point, dipole correction) then relaxed it for up to 12 steps, towards 0.12 eV/Å. Atoms tagged 0 stayed where the potentials put them, and those tagged 2 moved as one body. The undoped stacks' and crystalline oxides' values were calculated beforehand in the DFT code, with the same PAW files. A threshold shift is the vacuum step of a blank, which is the same stack with a layer of HfO₂, less this stack's.", "check_against_measurements": "This method missed its check: for six elements, differences between mean shifts were 0.32 V off, where 0.25 was allowed and predicting no change gives 0.44. That supports a large change's direction, and not its size. The other quantities are unchecked. No measured shift was compared for Hg. No measured shift was compared for Zr.", "limits": "There is no silicon channel, gate metal or fixed charge, and the layer was put at the interface by hand. The potentials have no explicit long-range electrostatics. PET-MAD's energies favour large dipoles more than r²SCAN's do, so it probably exaggerates differences between layers. The slab's free faces can set its gap. The melt's height is fixed by an assumed volume for each oxide, which the added thickness mostly repeats.", "note": "This is one small glass. Its step scatters from glass to glass by 0.6 to 1.2 V, depending on the layer, so only the mean of many is a prediction. A state's shares are as the DFT code divides it among the atoms, and another division would give other shares.", "zero_of_the_shifts": "The blank only adds HfO₂ to HfO₂, which should shift nothing, yet its vacuum step lies 0.26 ± 0.05 V from that of the stack with no layer, for an unknown cause. So the zero of these shifts is unsure by about that much, and those from the blank were mostly more negative than the measured ones.", "r2SCAN": {"vacuum_step_hafnia_less_silica_eV": -0.511, "slab_gap_eV": 1.892, "highest_filled_state_shares": {"O": 0.93, "Si": 0.0, "Hf": 0.07, "Hg": 0.0, "Zr": 0.0}, "lowest_empty_state_shares": {"O": 0.47, "Si": 0.01, "Hf": 0.01, "Hg": 0.47, "Zr": 0.03}, "threshold_shift_V": -1.115, "largest_force_left_eV_per_angstrom": 0.965, "dopants": {"Hg": {"effective_coordination_number": 2.43, "oxygen_bond_angstrom": 2.048, "share_of_its_oxygens_on_Si": 0.38, "share_of_its_oxygens_on_Hf": 0.5}, "Zr": {"effective_coordination_number": 5.63, "oxygen_bond_angstrom": 2.094, "share_of_its_oxygens_on_Si": 0.22, "share_of_its_oxygens_on_Hf": 0.61}}, "Si_O_Si_bridges": 43, "oxygens_on_one_Si": 10, "O_O_bonds": 0}, "structure_from_the_learned_potentials": {"cell_angstrom": [10.5, 10.5, 29.0], "elements": "O Si O O O O O O O O O O O Si Si Si O O Si Si O O O O Si Si O Si Si O Si O Si O O O O Si O Si Si O O O Si O O O O O Si O O O O O O O Si O Si O Si O O Si Si Si Si O O O O Hf O O O Hf O O O Hf O O Hf O O Hf Hf O O Hf O O O O Hf O O O O Hf Hf O Hf O Hf Hf O Hf O O O Hf O O Hf O O Hf O O O Hf Hf O Hf O O O O Hf Hf O O Hf O O O O O Hf O O O Hg Hg O O O O Zr Zr O Hg Zr O Hg O O Zr O O O", "tags": "10011000111011110011001000001110011011000111110101101001111000011100110012112122211122112221111112212122222121121222112122112111221221122111222111111111111111111111", "positions_angstrom": [[10.319, 6.465, 11.582], [8.002, 7.991, 6.028], [7.133, 3.147, 7.399], [7.75, 6.734, 9.534], [1.69, 9.294, 9.384], [8.863, 3.274, 5.491], [6.727, 7.056, 5.641], [1.797, 2.548, 8.478], [0.065, 0.697, 9.739], [3.621, 8.72, 12.948], [3.722, 7.804, 9.817], [3.029, 1.208, 6.564], [0.388, 3.169, 10.366], [3.864, 2.074, 14.127], [10.454, 3.073, 11.921], [3.224, 7.384, 13.76], [7.755, 9.486, 5.366], [6.931, 1.698, 5.142], [4.589, 4.833, 14.342], [4.314, 10.03, 12.266], [6.109, 5.636, 7.774], [7.339, 0.576, 7.502], [8.835, 3.167, 11.756], [2.779, 5.827, 8.38], [5.842, 5.8, 6.187], [6.678, 1.872, 8.269], [9.803, 2.257, 7.947], [6.895, 0.259, 5.944], [3.327, 9.308, 9.481], [2.416, 5.689, 10.89], [1.223, 5.788, 12.007], [10.271, 7.116, 8.159], [10.006, 3.238, 6.628], [0.453, 9.685, 11.804], [7.12, 4.372, 10.117], [5.298, 10.439, 5.946], [6.504, 2.647, 12.252], [7.392, 3.029, 10.977], [10.113, 4.796, 7.074], [2.876, 5.554, 6.78], [8.895, 7.682, 8.817], [7.205, 1.896, 9.796], [5.018, 5.727, 10.041], [1.474, 10.232, 14.189], [0.321, 9.677, 10.191], [0.792, 4.29, 12.597], [8.03, 8.326, 7.613], [1.856, 6.686, 13.206], [1.516, 6.285, 6.195], [3.9, 0.903, 13.0], [0.343, 0.11, 13.151], [4.183, 9.732, 8.111], [5.898, 9.736, 12.147], [0.881, 2.665, 5.979], [4.234, 6.1, 6.056], [9.496, 8.811, 9.82], [2.946, 7.577, 15.344], [3.963, 3.577, 13.482], [3.48, 6.221, 9.797], [3.01, 3.944, 6.586], [10.464, 6.344, 6.735], [6.355, 4.455, 5.372], [4.367, 0.51, 7.149], [0.323, 1.682, 12.666], [9.399, 10.299, 13.942], [6.507, 5.658, 9.362], [2.219, 2.569, 6.898], [7.271, 3.165, 5.786], [0.385, 2.142, 9.151], [3.764, 10.221, 10.733], [9.401, 7.14, 5.729], [5.075, 1.674, 8.052], [3.827, 10.09, 20.033], [9.111, 10.186, 23.43], [5.52, 9.805, 18.261], [0.411, 7.362, 20.153], [5.611, 8.722, 22.037], [9.126, 5.892, 19.631], [2.111, 0.945, 21.85], [2.112, 3.47, 22.038], [7.361, 0.979, 23.806], [0.336, 8.646, 18.407], [3.832, 4.806, 20.006], [7.346, 10.085, 19.953], [7.36, 7.604, 22.326], [3.859, 6.23, 23.798], [2.111, 7.218, 18.109], [2.31, 5.981, 16.415], [2.111, 10.187, 23.431], [3.862, 9.038, 23.858], [9.109, 0.94, 21.847], [3.843, 3.351, 18.484], [7.331, 2.123, 20.206], [6.16, 4.599, 14.624], [5.606, 4.406, 18.212], [7.383, 4.774, 20.023], [7.347, 3.362, 18.523], [3.861, 0.98, 23.801], [2.111, 8.72, 22.039], [7.332, 7.312, 20.168], [5.612, 6.196, 21.845], [1.987, 5.831, 19.739], [3.861, 2.355, 22.331], [9.111, 3.465, 22.042], [5.611, 4.939, 23.427], [7.358, 3.79, 23.856], [3.859, 7.606, 22.328], [2.076, 0.793, 19.666], [7.36, 9.038, 23.853], [3.863, 8.617, 18.611], [3.926, 2.15, 20.177], [0.362, 3.787, 23.856], [8.626, 4.747, 17.831], [5.612, 10.188, 23.43], [9.112, 8.717, 22.038], [0.358, 6.228, 23.806], [9.174, 0.829, 19.724], [0.399, 10.068, 19.849], [9.114, 6.189, 21.846], [5.606, 0.697, 19.785], [2.105, 6.194, 21.848], [3.862, 3.789, 23.856], [5.265, 1.912, 14.975], [2.019, 0.223, 16.077], [0.36, 7.6, 22.332], [0.291, 4.851, 19.778], [5.605, 5.9, 19.718], [5.541, 7.307, 18.237], [0.362, 9.036, 23.858], [7.36, 6.231, 23.798], [9.12, 7.364, 18.19], [2.11, 4.938, 23.43], [7.36, 2.352, 22.332], [8.622, 1.775, 17.975], [3.823, 7.367, 20.189], [0.361, 2.352, 22.33], [5.611, 3.472, 22.036], [9.109, 9.842, 18.26], [2.583, 1.783, 17.985], [0.361, 2.003, 20.197], [5.614, 0.946, 21.849], [9.111, 4.937, 23.43], [0.359, 0.977, 23.802], [7.567, 1.259, 15.422], [2.633, 1.943, 15.134], [9.264, 6.459, 13.456], [0.37, 3.382, 15.926], [8.836, 3.668, 14.613], [0.269, 1.397, 16.269], [4.394, 6.253, 13.564], [2.182, 9.748, 18.117], [7.148, 2.911, 14.191], [5.786, 0.443, 16.412], [0.605, 5.401, 15.744], [7.614, 10.053, 13.029], [7.34, 8.608, 18.491], [0.276, 9.359, 16.457], [8.619, 5.799, 15.892], [4.011, 10.16, 16.099], [7.297, 9.469, 16.501], [9.119, 0.218, 16.351], [3.783, 4.849, 15.752], [2.375, 4.648, 18.01], [5.662, 1.87, 18.022]]}, "structure_after_r2SCAN": {"cell_angstrom": [10.5, 10.5, 29.0], "elements": "O Si O O O O O O O O O O O Si Si Si O O Si Si O O O O Si Si O Si Si O Si O Si O O O O Si O Si Si O O O Si O O O O O Si O O O O O O O Si O Si O Si O O Si Si Si Si O O O O Hf O O O Hf O O O Hf O O Hf O O Hf Hf O O Hf O O O O Hf O O O O Hf Hf O Hf O Hf Hf O Hf O O O Hf O O Hf O O Hf O O O Hf Hf O Hf O O O O Hf Hf O O Hf O O O O O Hf O O O Hg Hg O O O O Zr Zr O Hg Zr O Hg O O Zr O O O", "tags": "10011000111011110011001000001110011011000111110101101001111000011100110012112122211122112221111112212122222121121222112122112111221221122111222111111111111111111111", "positions_angstrom": [[10.332, 6.606, 11.241], [8.002, 7.991, 6.028], [7.133, 3.147, 7.399], [7.726, 6.818, 9.582], [1.613, 9.324, 9.365], [8.863, 3.274, 5.491], [6.727, 7.056, 5.641], [1.797, 2.548, 8.478], [0.097, 0.81, 9.824], [3.309, 9.174, 12.747], [3.656, 7.893, 9.846], [3.029, 1.208, 6.564], [0.156, 3.377, 10.22], [3.573, 2.57, 13.786], [10.355, 3.236, 11.786], [2.985, 7.84, 13.559], [7.755, 9.486, 5.366], [6.931, 1.698, 5.142], [4.239, 5.316, 14.103], [4.072, 10.456, 12.109], [6.109, 5.636, 7.774], [7.339, 0.576, 7.502], [8.689, 3.294, 11.853], [2.779, 5.827, 8.38], [5.842, 5.8, 6.187], [6.678, 1.872, 8.269], [9.803, 2.257, 7.947], [6.895, 0.259, 5.944], [3.253, 9.383, 9.432], [2.448, 5.739, 10.862], [1.214, 5.949, 11.857], [10.271, 7.116, 8.159], [10.006, 3.238, 6.628], [0.286, 9.762, 11.801], [7.175, 4.459, 10.012], [5.298, 10.439, 5.946], [6.258, 2.958, 12.083], [7.315, 3.146, 10.893], [10.113, 4.796, 7.074], [2.876, 5.554, 6.78], [8.895, 7.682, 8.817], [7.219, 1.937, 9.806], [5.036, 5.837, 10.045], [1.326, 10.563, 14.082], [0.258, 9.748, 10.172], [0.664, 4.483, 12.473], [8.03, 8.326, 7.613], [1.678, 6.972, 13.029], [1.516, 6.285, 6.195], [3.58, 1.394, 12.672], [0.179, 0.317, 13.041], [4.183, 9.732, 8.111], [5.653, 10.172, 12.196], [0.881, 2.665, 5.979], [4.234, 6.1, 6.056], [9.448, 8.895, 9.756], [2.706, 8.06, 15.132], [3.682, 4.088, 13.162], [3.495, 6.299, 9.762], [3.01, 3.944, 6.586], [10.464, 6.344, 6.735], [6.355, 4.455, 5.372], [4.367, 0.51, 7.149], [0.24, 1.865, 12.496], [9.2, 10.653, 13.818], [6.5, 5.75, 9.333], [2.219, 2.569, 6.898], [7.271, 3.165, 5.786], [0.37, 2.208, 9.132], [3.648, 10.474, 10.542], [9.401, 7.14, 5.729], [5.075, 1.674, 8.052], [3.521, 10.596, 19.722], [8.771, 10.727, 23.116], [5.224, 10.334, 17.928], [-0.006, 7.873, 19.78], [5.271, 9.263, 21.723], [8.787, 6.348, 19.384], [1.771, 1.486, 21.536], [1.772, 4.011, 21.724], [7.022, 1.52, 23.492], [0.069, 9.176, 18.133], [3.517, 5.312, 19.693], [6.98, 10.574, 19.668], [7.02, 8.145, 22.013], [3.519, 6.771, 23.484], [1.781, 7.754, 17.808], [1.967, 6.505, 16.16], [1.772, 10.728, 23.118], [3.522, 9.579, 23.544], [8.769, 1.48, 21.533], [3.528, 3.893, 18.175], [6.992, 2.614, 19.887], [5.78, 5.052, 14.489], [5.303, 4.932, 17.902], [7.026, 5.277, 19.757], [7.024, 3.844, 18.265], [3.521, 1.521, 23.488], [1.771, 9.261, 21.725], [7.075, 7.829, 19.79], [5.272, 6.737, 21.531], [1.694, 6.355, 19.468], [3.521, 2.896, 22.017], [8.771, 4.006, 21.728], [5.271, 5.48, 23.113], [7.018, 4.33, 23.543], [3.52, 8.147, 22.014], [1.77, 1.332, 19.382], [7.02, 9.579, 23.539], [3.555, 9.138, 18.321], [3.592, 2.667, 19.836], [0.022, 4.328, 23.543], [8.469, 5.049, 17.704], [5.272, 10.729, 23.116], [8.773, 9.258, 21.725], [0.018, 6.769, 23.493], [8.824, 1.269, 19.461], [0.113, 10.574, 19.589], [8.774, 6.73, 21.532], [5.27, 1.219, 19.493], [1.765, 6.735, 21.534], [3.522, 4.33, 23.542], [5.033, 2.41, 14.572], [1.765, 0.812, 15.871], [0.021, 8.141, 22.018], [0.0, 5.371, 19.641], [5.284, 6.407, 19.422], [5.212, 7.826, 17.935], [0.022, 9.577, 23.544], [7.02, 6.772, 23.484], [8.772, 7.73, 17.676], [1.771, 5.479, 23.116], [7.02, 2.893, 22.018], [8.276, 2.171, 17.696], [3.474, 7.872, 19.861], [0.022, 2.893, 22.017], [5.271, 4.013, 21.722], [8.776, 10.231, 18.041], [2.256, 2.322, 17.658], [0.023, 2.512, 19.834], [5.274, 1.487, 21.536], [8.771, 5.478, 23.116], [0.019, 1.518, 23.488], [7.463, 2.059, 15.126], [2.383, 2.486, 14.836], [9.051, 6.217, 12.772], [0.124, 3.953, 15.659], [8.289, 5.149, 14.301], [-0.041, 1.996, 15.868], [4.198, 6.759, 13.351], [1.878, 10.29, 17.833], [6.796, 3.477, 13.936], [5.503, 1.012, 16.113], [0.254, 5.96, 15.421], [7.409, 10.473, 12.958], [6.967, 9.14, 18.196], [-0.034, 9.982, 16.237], [8.485, 6.468, 15.928], [3.755, 10.763, 15.806], [7.024, 10.11, 16.129], [8.854, 0.749, 16.145], [3.368, 5.305, 15.463], [2.018, 5.178, 17.724], [5.333, 2.404, 17.688]]}, "run_times": ["melt and quench of 2 cells with the learned potential PET-MAD, 64 runs (164 atoms): 2,432 to 6,068 s each on 4 vCPUs (AMD EPYC, Intel Xeon).", "r²SCAN relaxation, 117 runs (164 atoms): 139 to 2,108 s each on 16 vCPUs (AMD EPYC, Intel Xeon).", "HSE06 single point, 2 runs (164 atoms): 415 to 482 s each on 16 vCPUs (AMD EPYC)."]}